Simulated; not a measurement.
{"formula": "SrMo2O4(PO4)2", "space_group": "P2_1/c", "property": "orbital make-up of the electronic states", "method": {"name": "r²SCAN, with Löwdin's projections of the states", "program": "our DFT code", "known_error": "In our tests on 61 crystals, our DFT code and VASP agreed within 0.05 eV on a centre and 1 point on a share nine times in ten, but another choice of orbitals often changes a share by 10 to 60% of itself, and typically moves a centre by 0.1 eV, or by 0.3 for an early metal's d and 0.7 for a metal's p."}, "notes": ["Our DFT code projects the states on free atoms' orbitals, made orthogonal by Löwdin's method, and our own script averages over energy, so counts and shares are approximate.", "A shell's centre is the mean energy of the middle 80% of its filled states, over all its element's atoms, and its marks are the means around their 10% and 90% points. Its count includes its share of the bonds, so a formally empty shell has one too.", "What a shell has below the lowest energy that is counted, as in the 2s bands of N, O and F, is left out, so its count can be short.", "Energies are from the valence-band top, and states are counted down to −12 eV. A shell may have gaps between its marks, so its centre is a mean and needn't be a level. Weight in a distant band can pull a mark far out, and the centre too.", "The shares of the highest filled and the lowest empty state are means over any states that are degenerate with them. Those within 0.3 eV can differ, since a flatter band nearby can outweigh that state.", "The rest of the states lies in shells that aren't named, such as most elements' outer s, or in no orbital, as between the atoms. Most metals' empty p shells aren't projected on, so their neighbours' counts and shares take in part of that weight.", "The empty d shell of Sr is projected on for the shares, and not for the counts.", "The d shell of Sr is wide enough to take in part of the neighbours' states, so its weight in the filled states can be too high.", "The remaining notes are on the crystal's structure and ground state.", "The gap in r²SCAN is typically 20 to 30% too narrow, by our tests."], "structure": {"cell": {"a": 6.345, "b": 12.307, "c": 11.829, "beta": 92.12}, "sites": [["Sr", "4e", 0.0057, 0.1255, 0.236], ["Mo", "4e", 0.2526, 0.1292, 0.5952], ["Mo", "4e", 0.2532, 0.6152, 0.5992], ["P", "4e", 0.243, 0.1231, 0.9583], ["P", "4e", 0.2423, 0.5653, 0.8887], ["O", "4e", 0.0584, 0.0827, 0.8799], ["O", "4e", 0.066, 0.6478, 0.9106], ["O", "4e", 0.1927, 0.0458, 0.4384], ["O", "4e", 0.2153, 0.6341, 0.4566], ["O", "4e", 0.2315, 0.2457, 0.9717], ["O", "4e", 0.2406, 0.0642, 0.0719], ["O", "4e", 0.233, 0.743, 0.6547], ["O", "4e", 0.2363, 0.0092, 0.6673], ["O", "4e", 0.2589, 0.5436, 0.7617], ["O", "4e", 0.2758, 0.225, 0.6998], ["O", "4e", 0.446, 0.0929, 0.8958], ["O", "4e", 0.4477, 0.6154, 0.9391]], "relaxed_in": "r²SCAN", "starting_structure": "a calculated one from the Open Quantum Materials Database"}, "values": {"filled_shells": {"Mo 4d": {"electrons_per_atom": 3.4, "centre_eV": -4.13, "lower_mark_eV": -6.5, "upper_mark_eV": -2.3}, "P 3p": {"electrons_per_atom": 1.0, "centre_eV": -5.08, "lower_mark_eV": -6.4, "upper_mark_eV": -2.3}, "O 2p": {"electrons_per_atom": 4.9, "centre_eV": -2.59, "lower_mark_eV": -6.0, "upper_mark_eV": -0.6}}, "shares_within_0.3_eV_of_the_valence_band_top_percent": {"O 2p": 98, "the rest": 1}, "shares_within_0.3_eV_of_the_conduction_band_bottom_percent": {"Mo 4d": 62, "O 2p": 30, "P 3p": 1, "Sr 4d": 1, "the rest": 6}, "shares_of_the_highest_filled_state_percent": {"O 2p": 98, "the rest": 1}, "shares_of_the_lowest_empty_state_percent": {"Mo 4d": 62, "O 2p": 28, "P 3p": 2, "Sr 4d": 1, "the rest": 7}}, "ground_state": {"method": "r²SCAN", "program": "our DFT code", "energy_above_hull_meV_per_atom": 0, "magnetic_order": "none"}, "run_times": {"this_property": ["Our DFT code, r²SCAN single point with density of states, 2 runs (68 atoms, 36 k-points, 225-point k-mesh for the density of states): 5.0 to 6.9 min each on 16 vCPUs.", "Of these, the runs added for the analysis of the shells (methods run: r²SCAN) used 80 vCPU-minutes.", "Of these, the runs added for the analysis of the band edges (methods run: r²SCAN) used 1.8 vCPU-hours.", "A calculation may also rest on runs that weren't added for it."]}}